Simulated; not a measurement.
{"formula": "MgMoO4", "space_group": "C2/m", "property": "a structure, formation energy and energy above competing phases from up to four learned potentials", "method": {"name": "a look by learned potentials, starting from the crystal as relaxed in r²SCAN", "program": "UPET 0.3.1; MACE 0.3.16; ASE 3.30", "run_in": "the learned potential PET-MAD", "as_run": ["Learned potentials relaxed the crystal again, with its symmetry kept, so the structure and all values here come from their relaxations and not from DFT's. They give no moments and no gap. This is PET-MAD's structure."], "in_general": "Up to four learned potentials, and not DFT, relax the crystal, its elements and its likeliest competing phases: PET-MAD 1.6 and PET-OMATPES, which learned r²SCAN, and PET-OMat and MACE-MPA-0, which learned PBE. The first that suits it gives the values. None has dispersion or tells magnetic orders apart. For nine in ten dense, nonmagnetic crystals, volume was within 1% of r²SCAN's, and energy above competing phases within 25 meV per atom. ASE relaxes each structure, and our own scripts compare their energies. A gas is taken as a solid, with a fixed correction to r²SCAN's gas in the potentials that learned that functional."}, "notes": ["potential | learned from | space group | volume (Å³ per atom) | formation energy (eV per atom) | height above the lowest mixture (meV per atom) | height above the formula's lowest other listed structure (meV per atom)", "Fixed settings of the potentials' relaxations of a crystal and its competing phases, unless a run says otherwise: BFGS moves the atoms and the cell together, in steps of up to 0.15 Å, until the forces are under 0.003 eV/Å or ten energies in a row lie within 0.04 meV per atom. It stops after 300 steps, or fewer in a cell of over 20 atoms, and has then settled only if its energy moved by under 2 meV per atom in the last fifth of those steps."], "structure": {"cell": {"a": 10.289, "b": 9.276, "c": 7.042, "beta": 107.12}, "sites": [["Mg", "4g", 0, 0.1793, 0], ["Mg", "4i", 0.201, 0, 0.3579], ["Mo", "4h", 0, 0.2496, 0.5], ["Mo", "4i", 0.2697, 0, 0.905], ["O", "4i", 0.1407, 0, 0.0392], ["O", "4i", 0.1995, 0, 0.6453], ["O", "8j", 0.0417, 0.1527, 0.3037], ["O", "8j", 0.1343, 0.3441, 0.0282], ["O", "8j", 0.1419, 0.3555, 0.6084]], "relaxed_in": "r²SCAN", "starting_structure": "a measured one from the Crystallography Open Database"}, "values": {"volume_in_a_learned_potential_at_its_own_relaxed_structure_in_Å³_per_atom": 13.38, "formation_energy_in_a_learned_potential_at_its_own_relaxed_structures_in_eV_per_atom": -2.492, "energy_above_competing_phases_in_a_learned_potential_at_its_own_relaxed_structures_in_meV_per_atom": -49}, "notes_on_the_results": {"notes": ["Learned potentials relaxed the crystal again, with its symmetry kept, so the structure and all values here come from their relaxations and not from DFT's. They give no moments and no gap. This is PET-MAD's structure.", "Relaxed MgMoO₄: space group C2/m, 24 atoms in the primitive cell, 13.38 Å³ per atom, 3.81 g/cm³", "{\"group\": \"C2/m\", \"cell\": {\"a\": 10.296, \"b\": 9.274, \"c\": 7.033, \"beta\": 107.05}, \"sites\": [[\"Mg\", \"4g\", 0, 0.1785, 0], [\"Mg\", \"4i\", 0.2004, 0, 0.358], [\"Mo\", \"4h\", 0, 0.2507, 0.5], [\"Mo\", \"4i\", 0.2698, 0, 0.9055], [\"O\", \"4i\", 0.1407, 0, 0.0403], [\"O\", \"4i\", 0.2003, 0, 0.6459], [\"O\", \"8j\", 0.0412, 0.1525, 0.304], [\"O\", \"8j\", 0.134, 0.344, 0.0294], [\"O\", \"8j\", 0.1423, 0.3561, 0.6081]]}", "Neighbours: Mg1 and Mg2 have 6 O at 2.03 to 2.16 Å [MgO₆ octahedron, angles 80 to 99°]. Mo1 and Mo2 have 4 O at 1.74 to 1.85 Å [MoO₄ tetrahedron, angles 105 to 119°]. O1 has 1 Mo at 1.85 Å and 3 Mg (1 at 2.14 and 2 at 2.16 Å). O2, O4 and O5 have 1 Mo at 1.74 to 1.75 Å and 1 Mg at 2.03 to 2.06 Å. O3 has 1 Mo at 1.80 Å and 2 Mg at 2.07 and 2.11 Å. The shortest Mg–Mg distance is 3.21 Å and Mg–Mo 3.44 Å.", "PET-MAD | r²SCAN | C2/m | 13.38 | −2.492 | −49 | −9", "PET-OMATPES | r²SCAN | C2/m | 13.33 | −2.482 | −48 | −5", "PET-OMat | PBE | C2/m | 13.85 | not given | not given | −10", "MACE-MPA-0 | PBE | C2/m | 14.14 | not given | not given | −17", "Each potential's energies are on its own scale. It relaxed the elements too, and the listed phases that were likeliest to compete: 2 compounds of other formulas and 2 other structures of this formula. In PET-MAD the energy above these competing phases is −49 meV per atom, which is the height above the mixture.", "PET-OMat and MACE-MPA-0 learned the oxides and fluorides of Mo with a Hubbard U and the metal without, so those energies can't be compared. Given the above, the following numbers count as no result, and can be far off. PET-OMat gave a formation energy of −1.472 eV per atom and a height of −27 meV per atom above the lowest mixture. MACE-MPA-0 gave a formation energy of −1.358 eV per atom and a height of −20 meV per atom above the lowest mixture.", "In PET-MAD, PET-OMATPES and PET-OMat, the lowest mixture is 58% Mg₃Mo₂O₉ (structure by analogy, space group P2_1/m) and 42% MgMo₂O₇ (from the Materials Project, space group P2_1/c), by atoms. In MACE-MPA-0, it is 58% Mg₃Mo₂O₉ (structure by analogy, space group Cmcm, relaxed from P2_1/m) and 42% MgMo₂O₇ (from the Materials Project, space group P2_1/c), by atoms. In PET-MAD and PET-OMATPES, the formula's lowest other listed structure is MgMoO₄ (structure by analogy, space group P2/c). In PET-OMat and MACE-MPA-0, it is MgMoO₄ (structure by analogy, space group Cmcm).", "Relaxing the crystal took 15 steps in PET-MAD, 17 steps in PET-OMATPES (from PET-MAD's result), 25 steps in PET-OMat and 22 steps in MACE-MPA-0."]}, "run_times": {"this_calculation": ["The learned potentials MACE-MPA-0, PET-MAD, PET-OMat and PET-OMATPES, relaxation in each, 10 runs: from 24 s (1 atom) to 79 s (40 atoms) on 4 vCPUs, summing to 7.2 min."]}}